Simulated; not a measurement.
{"formula": "AgBr", "space_group": "Fm-3m", "property": "relaxed structure and ground state", "method": {"name": "r²SCAN", "program": "ABINIT 10.8.3", "in_general": "The crystal is relaxed with density functional theory in ABINIT, a plane-wave PAW code, using r²SCAN, a meta-GGA functional, with spin. DFT starts from a learned potential's guess (PET-MAD or PET-OMat) where that lies near the starting structure, and from the starting structure too where the guess goes far. A few collinear magnetic orders are tried wherever a moment survives, and the relaxation keeps the starting symmetry unless such an order lowers it. All this is at 0 K, for perfectly ordered crystals, without zero-point energy, spin–orbit coupling, a Hubbard U or long-range dispersion forces. ABINIT's PAW files are the JTH set, which was made with PBE."}, "structure": {"cell": {"a": 5.785}, "sites": [["Ag", "4a", 0, 0, 0], ["Br", "4b", 0.5, 0.5, 0.5]], "relaxed_in": "r²SCAN", "starting_structure": "a measured one from the Crystallography Open Database", "before_relaxation": {"space_group": "Fm-3m", "cell": {"a": 5.772}, "sites": [["Ag", "4a", 0, 0, 0], ["Br", "4b", 0.5, 0.5, 0.5]]}}, "values": {"volume_Å3_per_atom": 24.2, "density_g_per_cm3": 6.44, "formation_energy_eV_per_atom": -0.443, "band_gap_eV": 1.23, "least_direct_gap_eV": 3.17, "magnetic_order": "none"}, "measured": ["Measured at an unlisted temperature: a = 5.772 Å (Hull and Keen, Physical Review B, 1999; COD 9011682). The relaxed volume is 0.7% larger."], "notes_on_the_results": {"notes": ["Relaxed AgBr: space group Fm-3m, 2 atoms in the primitive cell, 24.20 Å³ per atom, 6.44 g/cm³", "Neighbours: Ag has 6 Br at 2.89 Å [AgBr₆ octahedron]. Br has 6 Ag at 2.89 Å.", "Formation energy: −0.443 eV per atom, from fcc Ag (space group Fm-3m) and solid Br₂ (space group Cmce).", "Magnetism: no moments survive from a start with parallel spins.", "Band gap (r²SCAN): 1.23 eV, indirect, from L to Γ. The least direct gap is 3.17 eV, at a point near k = (0.06, 0.06, 0). Here k is in the reciprocal axes of the conventional cell."]}, "run_times": {"this_calculation": ["ABINIT, r²SCAN single point, 2 runs (2 atoms): 24 s (432 k-points) and 31 s (5×5×5 k-mesh, spin-polarised, light settings) on 16 vCPUs (AMD EPYC).", "The learned potential PET-OMat, finite-difference Hessian to precondition DFT's relaxation (2 atoms): 10 s on 4 vCPUs (AMD EPYC).", "ABINIT, r²SCAN relaxation (2 atoms, 5×5×5 k-mesh, 3 steps): 41 s on 16 vCPUs (AMD EPYC).", "ABINIT, r²SCAN single point with band energies (2 atoms, 6×6×6 k-mesh, bands at 59 k-points): 32 s on 16 vCPUs (AMD EPYC).", "Together these used 35 vCPU-minutes."]}}